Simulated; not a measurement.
{"formula": "Mn4Cu2Ga2N", "space_group": "P4/mmm", "property": "altermagnetism and spin splitting", "method": {"name": "r²SCAN", "program": "dft", "known_error": "Its classing of a given order agreed with a second analysis for all 137 antiferromagnets in our tests, so it is as sure as the calculated order and structure."}, "notes": ["The remaining notes are on the crystal's structure and ground state.", "r²SCAN can give a metal moments that are too large, or that the real one lacks, and can choose the wrong order.", "r²SCAN's large moments on Mn made several metals' volumes over 5% too large in our tests."], "caution": "The crystal's structure or ground state is in some doubt; see the notes after the results.", "values": {"is_altermagnet": false, "largest_spin_moment_within_a_sphere_μB": 3.34, "best_other_order_less_best_altermagnet_meV_per_magnetic_atom": -7.3}, "structure": {"cell": {"a": 3.904, "c": 7.549}, "sites": [["Mn", "2e", 0, 0.5, 0.5], ["Mn", "2g", 0, 0, 0.229], ["Cu", "2f", 0, 0.5, 0], ["Ga", "2h", 0.5, 0.5, 0.2275], ["N", "1b", 0, 0, 0.5]], "relaxed_in": "r²SCAN", "starting_structure": "a calculated one, made by putting other elements into a structure from the Materials Project or the Crystallography Open Database and relaxing it with the learned potential PET-OMat"}, "ground_state": {"method": "r²SCAN", "program": "dft", "energy_above_hull_meV_per_atom": 38, "magnetic_order": "antiferromagnetic"}, "notes_on_the_results": {"notes": ["In the calculated order, spins are opposed in half of the Mn1–Mn1 pairs at 2.76 Å and in half of the Mn1–Mn2 pairs at 2.83 Å. An element's sites are numbered as they come in the structure. The real crystal's pattern can be another.", "It isn't an altermagnet, since a translation takes one spin's atoms to the other's, which makes the two spins' bands the same at every k-point. Of the orders that were searched, the best altermagnet lies 7.3 meV per Mn higher. That compares the best order of each sort on the structure and k-points of the search's rougher runs, and so leaves out what each gains by relaxing.", "The remaining notes are on the crystal's structure and ground state.", "In its magnetic order, a distortion strains the crystal by up to 0.8% and shifts atoms by up to 0.05 Å, which is averaged out in the structure that is given."]}}